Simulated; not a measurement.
{"formula": "Na2In2SiS6", "space_group": "Cc", "property": "the gap in a hybrid that is tuned to an exact condition in this crystal", "method": {"name": "an optimally tuned hybrid, starting from the crystal as relaxed in r²SCAN", "program": "Our DFT code; Quantum ESPRESSO 7.5 and the patched development version 8.0dev_s227 for the tuning; Wannier90 4.0.3", "run_in": "an optimally tuned hybrid with spin–orbit coupling", "in_general": "It is a PBE-based variant of Wing et al.'s hybrid (arXiv:2012.03278). Exact exchange has a share 1/ε∞ at long range. At short range it is tuned until removing an electron from a valence Wannier function costs its level's depth. Elements beyond Ni bring spin–orbit coupling. On 16 simple solids' measured cells, ours missed measured gaps by 0.13 eV on average, 0.4 at worst, allowing for omitted zero-point motion. Quantum ESPRESSO gives the energies, Wannier90 the function, pydefect the images' term and our DFT code the bands. Our own scripts find the share and the function's level and spread, and take spin–orbit coupling and off-mesh edges from a simpler hybrid.", "caveats": ["With r²SCAN's permittivity in place of a hybrid's, this version's gaps lay 0.1 eV under the published method's on average in 16 solids, and 0.3 eV under at most."]}, "notes": ["The crystal as relaxed in r²SCAN was calculated, with no atom moved, in a hybrid based on PBE whose share of exact exchange changes smoothly with the distance between electrons, from one value to another, and is half-way at 1.3 Å. That distance, set by a range parameter of 0.2 per bohr, is held fixed. Quantum ESPRESSO and Wannier90 tuned the share, and our DFT code gave the bands.", "The share at short range was tuned on a Wannier function of the topmost isolated valence bands (18 per formula unit), the one whose mean level was highest in a first trial. Its centre is at S, and its spread is 1.88 Å²."], "structure": {"cell": {"a": 12.023, "b": 7.901, "c": 12.318, "beta": 108.26}, "sites": [["Na", "4a", 0, 0.0718, 0], ["Na", "4a", 0.2199, 0.2915, 0.6811], ["In", "4a", 0.0433, 0.4116, 0.3175], ["In", "4a", 0.3606, 0.0524, 0.0157], ["Si", "4a", 0.2978, 0.2176, 0.2592], ["S", "4a", 0.0235, 0.279, 0.4901], ["S", "4a", 0.2235, 0.0071, 0.3188], ["S", "4a", 0.2243, 0.2354, 0.079], ["S", "4a", 0.256, 0.4432, 0.3359], ["S", "4a", 0.421, 0.2045, 0.6333], ["S", "4a", 0.4841, 0.2181, 0.3083]], "relaxed_in": "r²SCAN", "starting_structure": "a measured one from the Crystallography Open Database"}, "values": {"band_gap_by_the_optimally_tuned_hybrid_in_eV": 4.37, "excess_of_the_least_direct_gap_over_the_band_gap_by_the_optimally_tuned_hybrid_in_eV": 0, "tuned_share_of_exact_exchange_at_short_range_in_%": 33.5, "spread_of_the_Wannier_function_that_it's_tuned_on_in_Å²": 1.88}, "notes_on_the_results": {"notes": ["At long range the share is 24.0%, the inverse of the electronic permittivity, which by perturbation theory in r²SCAN is 4.16, the mean of the principal values 3.80, 4.15 and 4.53.", "In exact theory, taking an electron out of the highest filled level costs just that level's depth. A solid's bands are too spread out to show whether a hybrid obeys this, so it is asked of the function. In a cell of 66 atoms, with 0.42 eV added for the hole's periodic images, taking the electron out cost 0.08 eV more than the depth at a share of 30%, and 0.01 eV less than the depth at a share of 34%. A straight line through those gives the tuned share, 33.5%. An error of a tenth in the images' term would move that by 1.9 points.", "Band gap in the tuned hybrid, with spin–orbit coupling: 4.37 eV, direct, at Γ. Without the coupling the band gap is 4.38 eV. The change that the coupling makes was found on a coarser k-mesh."]}, "run_times": {"this_calculation": ["Our DFT code, r²SCAN DFPT permittivity and Born charges with their ground state (22 atoms, 30 k-points, further k-points of its own for the field's response): 48 s on 16 vCPUs (Intel Xeon).", "pydefect, image-charge correction: 2 s on 4 vCPUs (AMD EPYC).", "Our DFT code, PBE-based global hybrid single point with band energies (22 atoms, 24 k-points, bands at 2 k-points): 6.9 min on 32 vCPUs (Intel Xeon).", "Our DFT code, PBE-based global hybrid single point with band energies (22 atoms, 9 k-points, bands at 5 k-points): 1.7 min on 16 vCPUs (AMD EPYC).", "Our DFT code, range-separated hybrid single point (22 atoms, 24 k-points): 2.0 min on 32 vCPUs (Intel Xeon).", "Our DFT code, range-separated hybrid single point (22 atoms, 9 k-points): 81 s on 16 vCPUs (AMD EPYC).", "Our DFT code, r²SCAN+SOC single point with band energies (22 atoms, 15 k-points, with a search for the band edges over many further k-points): 34 s on 16 vCPUs (AMD EPYC).", "Our DFT code, PBE-based global hybrid+SOC single point with band energies (22 atoms, 9 k-points, bands at 1 k-point): 8.0 min on 32 vCPUs (Intel Xeon)."]}}